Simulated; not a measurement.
{"formula": "Co2(OH)3Br", "space_group": "C2/m", "property": "relaxed structure and formation energy", "method": {"name": "r²SCAN+U (U = 2.3 eV on Co)", "program": "dft", "known_error": "On oxides and halides with a U in our tests, it missed measured formation enthalpies by 0.03 eV per atom and volumes by 1% on average. Its competing phases and elements may have used any of our builds. Put on one zero, their energies agreed within 0.13 meV per atom in nine of ten, but about one magnetic run in fifty ended in another state."}, "notes": ["A learned potential took the relaxation's first steps, and DFT finished it. No distortion of lower symmetry was looked for, except any that an order of spins or orbitals brings, so the crystal may be unstable against one.", "The hull is built from a list of measured and predicted phases of these elements, in the same method. Most of those were relaxed by a learned potential and then loosely by DFT, which in a few left the potential's cell as it was.", "The energies of the metals with a U, and of O₂, F₂ and Cl₂, each have a shift that is fitted to measured formation enthalpies.", "The formation energy leaves out zero-point energy, which matters with so much hydrogen.", "A label such as Co1 counts that element's sites, in the structure's order.", "Our list of phases has no other structure of this formula, so none was compared.", "In our tests on oxides, the gap in r²SCAN with a U missed measured ones by 0.5 eV on average, and was about as often too wide as too narrow.", "r²SCAN+U can choose the wrong magnetic order, or give one to a crystal that really has none.", "With a U, an order of the d orbitals can distort a crystal far more than it really does."], "caution": "Some of these results are doubtful; see the notes after them.", "values": {"formation_energy_eV_per_atom": -1.139, "energy_above_hull_meV_per_atom": 0, "band_gap_eV": 3.02, "gap_is_direct": false, "least_direct_gap_eV": 3.06, "density_g_per_cm3": 4.0, "volume_Å3_per_atom": 11.49, "magnetic_order": "ferrimagnetic", "kind_of_order_is_decided_in_this_method": false, "net_moment_μB_per_formula_unit": 3.0, "dimensions_of_bonding": 3, "is_polar": false, "nearest_neighbours_Å": {"O–H": 0.97, "Co–O": 2.06, "H–Br": 2.34}, "neighbours": {"Co1": "6 O (4 at 2.13 and 2 at 2.15 Å) [CoO₆ octahedron, angles 77 to 103°]", "Co2 and Co3": "4 O at 2.06 to 2.07 Å and 2 Br at 2.70 to 2.72 Å [CoO₄Br₂ octahedron, angles 81 to 99°]", "O1 and O2": "1 H at 0.97 Å and 3 Co at 2.06 to 2.15 Å", "H1 and H2": "1 O at 0.97 Å, facing 1 Br at 2.34 Å (O–H···Br 160°)", "Br": "3 H at 2.34 Å (bonded to other atoms) and 3 Co (1 at 2.70 and 2 at 2.72 Å)"}, "shortest_distances_of_other_pairs_Å": {"Co–Co": 3.16}, "lowest_mixture_of_other_formulas": [{"formula": "Co(OH)2", "space_group": "C2/m", "share_of_atoms": 0.833, "formation_energy_eV_per_atom": -1.163}, {"formula": "CoBr2", "space_group": "P-3m1", "share_of_atoms": 0.167, "formation_energy_eV_per_atom": -0.703, "structure_is_from": "the Materials Project"}], "energy_above_that_mixture_meV_per_atom": -53}, "structure": {"cell": {"a": 10.522, "b": 7.024, "c": 6.313, "beta": 117.56}, "sites": [["Co", "2a", 0, 0, 0], ["Co", "2c", 0, 0, 0.5], ["Co", "4e", 0.25, 0.25, 0], ["O", "4i", 0.2303, 0, 0.1526], ["O", "8j", 0.037, 0.1907, 0.7726], ["H", "4i", 0.2727, 0, 0.3249], ["H", "8j", 0.0279, 0.2978, 0.2709], ["Br", "4i", 0.2898, 0, 0.7078]], "relaxed_in": "r²SCAN+U (U = 2.3 eV on Co)", "before_relaxation": {"source": "a calculated one from the Materials Cloud three-dimensional crystals database, as copied in the data set Massive Atomic Diversity", "space_group": "R-3m", "cell": {"a": 6.955, "c": 13.48}, "sites": [["Co", "3a", 0, 0, 0], ["Co", "9d", 0.5, 0, 0.5], ["O", "18h", 0.1264, 0.8736, 0.108], ["H", "18h", 0.1342, 0.8658, 0.5927], ["Br", "6c", 0, 0, 0.3004]]}}, "notes_on_the_results": {"notes": ["The crystal's structure is within 0.1 Å of space group R-3m.", "The crystal's relaxation began in space group R-3m with 18 atoms in the primitive cell, and didn't keep that symmetry.", "Through its 6 O, Co1 shares edges with 6 Co. Through their 4 O and 2 Br, Co2 and Co3 each share edges with 6 Co.", "The formation energy is relative to Co's fitted energy, O₂'s fitted energy, H₂ molecules and solid Br₂.", "The magnetic order is undecided, since the lowest states are too close to rank with confidence.", "The gap depends on the order: in r²SCAN+U and on the same k-points, another state, with opposed spins and no net moment, has a gap that is 0.24 eV wider.", "Occupations of the d shells' natural orbitals, out of 1 for each spin, with U = 2.3 eV on Co: Co1, majority 1.00 × 4, 0.99 and minority 0.99 × 2, 0.11 × 2, 0.03; Co2, majority 1.00 × 3, 0.99 × 2 and minority 1.00, 0.99, 0.15, 0.09, 0.04; Co3, majority 1.00 × 4, 0.99 and minority 1.00, 0.99, 0.15, 0.08, 0.04.", "The electrons with a U may settle in several states, and this is the lowest that a search found in this cell. The orbitals with a U have less symmetry than the starting structure, and the atoms were free to follow.", "The band gap runs from the top of the valence bands at Γ in the majority spin to the bottom of the conduction bands at the zone-boundary point k = (0, 0, 0.5) in the other. The least direct gap within one spin lies at Γ. Here k is in the reciprocal axes of the conventional cell."]}, "run_times": {"relaxation_and_ground_state": ["r²SCAN+U single point (18 atoms, 50 k-points, spin-polarised): 21 s on 4 vCPUs (AMD EPYC).", "r²SCAN+U search for the lowest filling of the orbitals, 3 runs (18 atoms, spin-polarised, light settings): from 16 s (12 k-points) to 2.1 min (16 k-points) on 4 vCPUs (AMD EPYC), summing to 3.8 min.", "r²SCAN+U single point, 18 runs (18 atoms): from 7 s (24 k-points, spin-polarised, light settings) to 32 s (175 k-points, spin-polarised, light settings) on 4 vCPUs (AMD EPYC), summing to 5.0 min.", "r²SCAN+U single point, 16 runs (spin-polarised): from 7 s (18 atoms, 48 k-points, light settings) to 81 s (36 atoms, 96 k-points) on 16 vCPUs (AMD EPYC), summing to 5.3 min.", "r²SCAN+U relaxation, 7 runs (spin-polarised): from 14 s (18 atoms, 48 k-points, 5 steps) to 39 s (36 atoms, 36 k-points, 7 steps) on 16 vCPUs (AMD EPYC), summing to 2.6 min.", "r²SCAN+U single point with band energies, 2 runs (18 atoms, 192 k-points, spin-polarised): 15 s (bands at 21 k-points) and 16 s (bands at 97 k-points) on 16 vCPUs (AMD EPYC).", "Together these used 2.9 vCPU-hours."]}}